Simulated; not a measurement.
{"film": "amorphous In₂O₃", "defect": "an added water molecule", "series": "Water molecules in amorphous In₂O₃, from site to site", "method": "Plane-wave PAW DFT in our DFT code, at the one k-point (¼, ¼, ¼) and at the film's own fixed lattice. r²SCAN found the structures, with the middle of a smooth cutoff at 330 eV in the searches and then at 540 eV. HSE06, DD-PBE0 and HISS are single points at those structures, at 510 eV. DD-PBE0 has 1/ε∞ = 0.243 of exact exchange, by the film's calculated ε∞, and HISS is a double range-separated hybrid. An even number of electrons was relaxed without spin, and then tested for a lower magnetic state in r²SCAN, but not in the hybrids. \"HSE06, relaxed\" is no single point, but has each structure converged again in HSE06. At each charge DFT relaxed starting structures about the site. Where a first round of those gave a form of the wanted sort, with an even number of electrons, a learned potential proposed more. The lowest form of that sort was taken, which needn't be the lowest in the cell. Where hops were searched, it then settled, step by step, into any lower minimum that it reaches with its charge kept, either over less than 0.2 eV or, if that minimum is no hop away, by a way no higher than its lowest hop. The film wasn't annealed about it. Only the neutral molecule was searched, whole or split into two hydroxyls. For those, each H in turn was also tried on every O within 6 Å of the chosen one, so they needn't be neighbours. The first starts lay within about 3.5 Å of the chosen O, and were followed wherever they relaxed to. No dispersion correction was added, which would lower a molecule's energy in the film. Its turning and rattling are treated as harmonic vibrations, which is crude in a wide void. A formation energy counts from the free molecule at rest. The edges are from a 2×2×2 mesh through Γ. Electrons that spread over more than a quarter of the atoms are the band's, and give no value. Atoms' charges and spins, lengths and harmonic wavenumbers are r²SCAN's, the last with all but the defect's own atoms held. A free energy adds the ideal gases, those atoms' modes and an O₂'s spin states, less the chosen O's three modes for each O of the film that those atoms include or replace, and no other change in the film's vibrations or edges. To see whether the glass itself had relaxed, each of r²SCAN's forms was undone and relaxed, which can miss a gain. A form one hop away wasn't, and may include one. It's the end of a hop that was recorded, and others may end lower. In, Ga and Zn count as bonded to O, F or N within 2.65, 2.35 and 2.5 Å, and to Cl within 0.35 more. Two anions are bonded within 2.1 Å, or 2.3 with Cl. A metal's count of O leaves out an added O₂. Its bond to O is broken or made if it passes that length by 0.15 Å on both sides. Coordinates are in Å from the middle of the defect's anions, or from the O that has most of a lone hole, as are a form's distances to the chosen site and to other forms. The film's change leaves out any atom that is added or taken out, with its bonds.", "film's_making": "The film is modelled by 7 cubic, periodic and stoichiometric cells of 180 atoms, with no surface and no hydrogen of their own. A learned potential cooled each from a melt, at 30 K/ps from 1,900 to 700 K, at no pressure. Most compositions were cooled more slowly, but those like this one then tend to crystallise. 5 more of this film's cells were dropped for beginning to crystallise. r²SCAN relaxed the cells to zero pressure, though a cube keeps a shear stress of about 1 GPa, and aged them: it put a vacancy (neutral, and +2) or a proton at each O, or a hydride beside each metal atom, relaxed, undid that and relaxed again, and kept any form that was over 0.04 eV lower with no O–O or metal–metal bond. A wider search can still find lower ones. A sputtered or ALD film isn't made so, and its structure may differ.", "known_errors": "At 30 sites of ten such defects in three compositions, r²SCAN's search was repeated with up to twice the starts and other random shakes. Of their 55 forms, 51 kept their energy within 0.05 eV. The other four differed by 0.3 to 0.5 eV (20 to 35% of r²SCAN's mean gap), two each way, so a search can miss a lower form. In cells four times as large, relaxed again in r²SCAN at the lower cutoff and with no new search, 55 formation energies moved by 0.13 eV, and 39 levels by 0.12 (root mean squares; both about 9% of that gap). Those of charged added O, of two holes and of two trapped electrons moved by up to 0.5. At the same structures, 16 r²SCAN levels differed in VASP by 0.04 eV, and 47 formation energies by 0.08 (root mean squares; 3 and 6% of that gap).", "lab_check": "No energy or level of this defect in an amorphous film was compared with a measurement, so those and their trends with composition are unchecked. In crystals, the enthalpies of making Zn(OH)₂, GaOOH and In(OH)₃ from their metals' oxides and water vapour were compared with measured ones, at 298 K and with r²SCAN's harmonic modes. HSE06's were 20% off (0.14 eV for each H₂O; a root mean square), within our bar of 0.2 eV, DD-PBE0's 19%, HISS's 18% and r²SCAN's 6%. HSE06's changes between metals were off by 97% of the measured changes (0.2 eV), which misses our bar of 50%, mostly as it binds GaOOH's water too weakly. The other hybrids' were about as far off, and r²SCAN's by 25%.", "cell": {"atoms": "In72 O108", "side_Å": 13.44, "film's_density_g/cm³": 6.77}, "site": "cell 4, site 80, an O that was chosen beside its cell's widest void", "cell's_gap_eV": {"r²SCAN": 0.99, "HSE06": 1.93, "DD-PBE0": 2.55, "HISS": 2.83, "HSE06, relaxed": 2.04}, "charges": [{"charge": "0", "starting_structures": "169", "it_is": "two hydroxyls", "its_anions": [{"atom": "O", "its_metals_(and_how_many_O_each_has)": "In at 2.16 Å (5 O), In at 2.29 Å (6 O), In at 2.31 Å (6 O)", "Bader_charge_e": -1.31}, {"atom": "O", "its_metals_(and_how_many_O_each_has)": "In at 2.12 Å (6 O), In at 2.24 Å (6 O), In at 2.63 Å (7 O)", "Bader_charge_e": -1.29}], "hydrogen": [{"nearest_O_Å": 0.979, "next_O_Å": 1.88, "between_those_O_Å": 2.84, "nearest_O's_metals": "In at 2.12 Å (6 O), In at 2.24 Å (6 O), In at 2.63 Å (7 O)", "other_H_Å": 6.411, "Bader_charge_e": 0.6}, {"nearest_O_Å": 1.002, "next_O_Å": 1.66, "between_those_O_Å": 2.65, "nearest_O's_metals": "In at 2.16 Å (5 O), In at 2.29 Å (6 O), In at 2.31 Å (6 O)", "other_H_Å": 6.411, "Bader_charge_e": 0.63}], "from_the_chosen_site_Å": 3.98, "film's_change": {"furthest_move": "O by 1.54 Å", "move_over_0.5_Å": "4 O", "bonds_broken": "1 In–O", "bonds_made": "2 In–O"}, "its_own_atoms'_wavenumbers_cm⁻¹": [3442, 2958, 1111, 1031, 948, 746, 474, 433, 352, 329, 303, 242], "formation_energy_eV": {"r²SCAN": -1.75, "HSE06": -1.47, "DD-PBE0": -1.48, "HISS": -1.75, "HSE06, relaxed": -1.46}, "to_add_for_a_free_energy_eV": {"against": "0.01 bar of H₂O", "100 °C": 0.84}, "lowest_form_of_the_other_sort": {"it_is": "a whole molecule", "its_anions": [{"atom": "O", "its_metals_(and_how_many_O_each_has)": "In at 2.21 Å (5 O)", "Bader_charge_e": -1.29}], "hydrogen": [{"nearest_O_Å": 0.99, "next_O_Å": 1.76, "between_those_O_Å": 2.7, "nearest_O's_metals": "In at 2.21 Å (5 O)", "other_H_Å": 1.747, "Bader_charge_e": 0.62}, {"nearest_O_Å": 1.102, "next_O_Å": 1.3, "between_those_O_Å": 2.4, "nearest_O's_metals": "In at 2.21 Å (5 O)", "other_H_Å": 1.747, "Bader_charge_e": 0.64}], "from_the_chosen_site_Å": 2.83, "film's_change": {"furthest_move": "O by 1.30 Å", "move_over_0.5_Å": "4 O and 1 In", "bonds_broken": "3 In–O", "bonds_made": "3 In–O"}, "its_own_atoms'_wavenumbers_cm⁻¹": [3233, 1625, 1345, 1312, 1016, 842, 398, 281, 229], "formation_energy_eV": {"r²SCAN": -0.68, "HSE06": -0.61, "DD-PBE0": -0.61, "HISS": -0.99, "HSE06, relaxed": -0.61}, "to_add_for_a_free_energy_eV": {"against": "0.01 bar of H₂O", "100 °C": 0.79}}}], "two_hydroxyls_over_the_whole_molecule_eV": {"r²SCAN": -1.07, "HSE06": -0.86, "DD-PBE0": -0.87, "HISS": -0.76, "HSE06, relaxed": -0.85}, "note_on_the_runs": "A run of rough relaxations has up to four, with the time of all and the steps of the longest.", "run_times": ["rough r²SCAN relaxations of a search, in our DFT code, 48 runs (180 to 183 atoms): 248 to 2,327 s each on 4 vCPUs (AMD EPYC, Intel Xeon).", "relaxations with a learned potential, and not DFT (183 atoms): 6 s on one shared H100.", "r²SCAN relaxation and single point, in our DFT code, 2 runs (183 atoms): 261 to 285 s each on 8 vCPUs (AMD EPYC).", "single points in HSE06, DD-PBE0, HISS, with the search for lower states, in our DFT code, 2 runs (183 atoms): 771 to 893 s each on 16 vCPUs (AMD EPYC).", "HSE06 relaxation and single point, in our DFT code, 2 runs (183 atoms): 468 to 1,172 s each on 16 vCPUs (AMD EPYC, Intel Xeon).", "r²SCAN force constants by finite differences, in our DFT code, 3 runs (180 to 183 atoms): 293 to 2,365 s each on 8 vCPUs (AMD EPYC, Intel Xeon).", "the molecule H₂O in each method, with its modes, in our DFT code (3 atoms): 138 s on 8 vCPUs (AMD EPYC).", "rough r²SCAN relaxations of a search, in our DFT code (180 atoms): 16 s on one H200.", "r²SCAN relaxation and single point, in our DFT code (180 atoms): 17 s on one H200.", "single points in HSE06, DD-PBE0, HISS, with the search for lower states, in our DFT code (180 atoms): 40 s on one H200.", "HSE06 relaxation and single point, in our DFT code (180 atoms): 30 s on one H200.", "single points in r²SCAN, HSE06, DD-PBE0, HISS, with the search for lower states, in our DFT code (180 atoms): 139 s on one H200.", "single points in HSE06, with the search for lower states, in our DFT code (180 atoms): 42 s on one H200."]}